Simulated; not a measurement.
{"material": "amorphous Al₅₇Hf₄₃ oxynitride with 5% N", "nominal_atomic_percent": {"Al": 21.32, "Hf": 16.09, "N": 3.13, "O": 59.46}, "how_its_cells_were_made": "The learned potential PET-MAD-S 1.6 cooled 6 melts of about 99 atoms (starting temperature 3800 to 4300 K) at 84 to 94 K/ps, with its pressure corrected to DFT's, to 45% of their starting temperature, and then to 300 K in a few ps. VASP, in r²SCAN+rVV10 without spin, then relaxed each glass's atoms and volume at 0 K. Springs kept the hot anions from pairing. So fast a quench leaves more disorder than a real glass has, and the composition may really crystallise or unmix.", "cell": "Number 4 of 6. One cell's values scatter about the glass's.", "atoms_in_the_cell": {"Al": 21, "Hf": 16, "N": 3, "O": 59}, "structure": {"method": "A learned potential's quench, last relaxed in r²SCAN+rVV10 by our DFT code.", "cubic_cell_side_angstrom": 10.381, "positions_angstrom": {"Al": [[7.62, 5.16, 2.02], [9.57, 6.04, 4.55], [3.54, 4.85, 0.2], [4.36, 2.4, 9.97], [2.31, 7.28, 9.18], [10.31, 8.88, 8.02], [0.58, 4.79, 9.43], [7.78, 9.11, 6.84], [3.31, 9.01, 1.21], [1.28, 2.47, 1.05], [6.36, 7.16, 4.15], [7.28, 1.98, 1.29], [4.76, 6.45, 1.85], [0.47, 9.35, 0.66], [7.62, 2.67, 3.89], [0.16, 5.56, 1.73], [1.41, 0.31, 3.38], [9.44, 4.1, 7.13], [2.47, 10.2, 8.8], [7.82, 9.12, 1.18], [5.14, 7.24, 9.07]], "Hf": [[2.08, 7.79, 3.66], [4.73, 4.14, 5.65], [5.99, 10.21, 3.94], [3.16, 0.93, 5.61], [1.88, 5.98, 6.58], [8.42, 6.82, 9.56], [9.72, 1.21, 5.67], [5.8, 10.31, 9.75], [4.4, 8.47, 6.45], [8.99, 8.84, 3.84], [6.74, 4.04, 9.2], [7.27, 6.08, 6.71], [9.67, 1.53, 9.38], [4.24, 2.85, 2.71], [1.1, 3.36, 4.04], [6.24, 1.59, 6.95]], "N": [[9.97, 5.91, 0.06], [2.2, 8.85, 10.1], [1.31, 1.77, 5.39]], "O": [[9.12, 5.72, 2.83], [5.74, 5.9, 5.33], [6.38, 3.87, 7.07], [2.96, 3.03, 0.6], [9.49, 2.8, 4.27], [0.83, 5.2, 4.96], [0.68, 3.87, 2.03], [7.23, 1.16, 2.95], [8.64, 7.58, 7.61], [7.25, 5.34, 0.33], [8.03, 7.12, 4.79], [8.77, 4.97, 5.77], [0.52, 3.04, 9.82], [5.81, 3.34, 3.98], [9.68, 8.79, 9.7], [5.17, 8.4, 4.45], [5.01, 8.94, 8.62], [1.95, 1.83, 2.65], [3.65, 7.08, 7.96], [9.43, 2.36, 7.46], [0.75, 0.2, 8.48], [7.57, 0.34, 0.48], [9.46, 8.86, 1.81], [4.38, 6.63, 0.13], [3.19, 3.7, 4.24], [8.41, 4.95, 8.3], [10.13, 0.1, 3.92], [5.89, 1.95, 8.95], [4.86, 9.81, 1.07], [6.31, 6.22, 2.66], [2.43, 9.74, 4.47], [4.12, 4.83, 1.9], [4.38, 2.3, 6.49], [0.33, 0.87, 0.67], [2.96, 7.24, 5.38], [6.37, 7.99, 6.7], [8.1, 2.67, 10.1], [4.33, 1.07, 3.77], [0.11, 7.64, 4.48], [9.54, 9.74, 6.67], [7.75, 3.46, 2.27], [7.02, 8.16, 10.33], [3.71, 0.87, 9.45], [5.48, 2.24, 1.07], [0.56, 4.77, 7.67], [6.36, 6.14, 8.54], [7.22, 0.05, 7.94], [3.27, 4.73, 6.8], [3.0, 9.91, 7.11], [7.67, 9.75, 5.1], [7.58, 1.89, 5.53], [3.74, 7.75, 2.41], [1.11, 7.53, 7.85], [5.26, 0.02, 5.95], [2.17, 5.55, 9.72], [1.43, 6.49, 2.38], [7.12, 8.78, 2.8], [4.71, 4.1, 9.52], [1.7, 9.41, 2.13]]}}, "density": {"method": "The volume that VASP's r²SCAN+rVV10 gave after the learned potential's quench.", "known_error": "It was 4% from the measured density (root mean square) in 45 oxide glasses and dense films.", "g_per_cm3": 6.54}, "thermal_conductivity": {"method": "Calculated by the harmonic theory of Allen and Feldman, in r²SCAN+rVV10 without spin, by our plane-wave PAW DFT code. That relaxed the cell's atoms again at its volume, to 0.003 eV/Å, and found its force constants by perturbation theory, at 500 eV and Γ. They were interpolated to 4×4×4 wavevectors, with the long-ranged forces of the Born charges. A mode's diffusivity sums its couplings to the others by the heat flux, and we gave that sum's delta function a Gaussian's standard deviation of 1.4 meV, which is four spacings of the lower half of the modes. The modes have Bose–Einstein statistics, and the structure is frozen at every temperature. Anharmonicity, the long free paths of sound waves, any electrons' heat and a film's interfaces are left out.", "known_error": "It usually reads low, and it failed its check on films. For about 55 bulk oxide glasses at room temperature, it gave a median 0.8 of the measured value, and 0.65 to 1.1 for eight in ten. About a quarter of those were measured as diffusivities, which we multiplied by our own heat capacities. For 19 oxide and nitride films the median was 0.8 too, but that range was 0.5 to 1.6, and it predicted the changes between one laboratory's films no better than assuming none. In–Zn and In–Ga–Zn oxides read 0.45 to 0.75, and no oxide of Hf or Zr could be checked. Other temperatures are nearly unchecked, and the cold values can be much lower still, as Si₃N₄'s was at 100 K.", "at_300_k_w_per_m_k": 0.959, "along_x_y_and_z_at_300_k_w_per_m_k": [0.985, 0.96, 0.932], "by_temperature_w_per_m_k": {"100 K": 0.38, "150 K": 0.58, "200 K": 0.743, "250 K": 0.867, "300 K": 0.959, "400 K": 1.08, "500 K": 1.15, "600 K": 1.19}}, "dielectric_response": {"method": "Perturbation theory in r²SCAN+rVV10 by our DFT code, on a shifted 2×2×2 mesh, with the ions' part from the harmonic modes at Γ. One soft mode can dominate that part in a cell.", "known_error": "These weren't themselves checked against measurements. In 356 oxide cells both constants were a median 2% above those of a method in VASP, whose static constant erred by about 25% against measured oxides. That one was 1.6 to 1.8 times too high for five of nine films with much La or Zr, and only 0.4 to 0.6 of the four highest measured constants, those of Nb₂O₅, SrTa₂O₆, LaLuO₃ and a bismuth borate.", "electronic_dielectric_constant": 3.73, "static_dielectric_constant": 15.0, "mean_born_charges_e": {"Al": 2.93, "Hf": 4.8, "N": -2.63, "O": -2.21}}, "run_times": ["r²SCAN+rVV10 relaxation, perturbation theory with a field and Allen–Feldman sums in our DFT code (99 atoms): 519 s on 16 vCPUs (AMD EPYC)."]}